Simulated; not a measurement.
{"formula": "Mg4FeO5", "space_group": "P-1", "property": "refractive index and optical absorption", "method": {"name": "r²SCAN+U by independent particles, moved to HSE06's gap, without excitons, local fields, phonons or spin–orbit coupling", "program": "dft", "known_error": "We have no test on magnets, and in our tests on 54 other crystals with direct gaps over 1.2 eV, it missed the refractive index measured below the gap by 3% on average."}, "notes": ["Those differ slightly, which adds to the error of any difference between the runs, and can by itself fail a check.", "In a magnet one shift for all transitions is crude, and those within an ion's own shell, which colour many such crystals, are missing.", "The onsets share the error of HSE06's gap. In our tests on 44 magnetic insulators of 3d metals, HSE06 missed the measured gap, mostly an edge of absorption, by 0.7 eV on average, and was usually too wide.", "The remaining notes are on the crystal's structure and ground state.", "In our tests on oxides, the gap in r²SCAN with a U missed measured ones by 0.5 eV on average, and was about as often too wide as too narrow.", "r²SCAN+U can choose the wrong magnetic order, or give one to a crystal that really has none.", "With a U, an order of the d orbitals can distort a crystal far more than it really does."], "caution": "The crystal's structure or ground state is in some doubt; see the notes after the results.", "values": {"refractive_index_at_long_wavelengths": 1.79, "electronic_permittivity": 3.21, "refractive_index_at_589_nm": 1.82, "refractive_index_at_589_nm_by_polarisation": {"at 42° from a": 1.81, "at 20° from c": 1.82, "at 36° from b": 1.82}, "birefringence_at_long_wavelengths": 0.01, "birefringence_at_589_nm": 0.012, "abbe_number": 46, "onset_of_direct_absorption_at_1_per_μm_eV": 4.78, "onset_above_band_gap_eV": 1.11, "onset_of_direct_absorption_at_10_per_μm_eV": 6.03, "direct_absorption_at_589_nm_per_μm": 0, "efficiency_of_an_ideal_solar_cell_0.5_μm_thick_by_direct_absorption_percent": 0.0}, "structure": {"cell": {"a": 2.98, "b": 5.162, "c": 6.727, "alpha": 98, "beta": 102.54, "gamma": 105.88}, "sites": [["Mg", "2i", 0.2003, 0.799, 0.6006], ["Mg", "2i", 0.41, 0.6056, 0.2027], ["Fe", "1a", 0, 0, 0], ["O", "1h", 0.5, 0.5, 0.5], ["O", "2i", 0.1038, 0.8991, 0.3065], ["O", "2i", 0.2764, 0.6898, 0.8965]], "relaxed_in": "r²SCAN+U (U = 2.5 eV on Fe)", "starting_structure": "a calculated one from the Materials Project"}, "ground_state": {"method": "r²SCAN+U", "program": "dft", "energy_above_hull_meV_per_atom": 10, "magnetic_order": "antiferromagnetic"}, "notes_on_the_results": {"notes": ["Every transition is moved up by 0.46 eV, which makes the least direct gap 3.81 eV, as in HSE06. The band gap in HSE06 is 3.68 eV, and without phonons nothing is absorbed between the two.", "The transition across r²SCAN+U's least direct gap is forbidden or nearly so: its Kane energy 2|p|²/m is under 0.01 eV. No transition at that point up to 3.0 eV higher has a mean Kane energy of 1 eV.", "Direct absorption that is under 1 per μm, but can still matter in a thick piece, begins at the least direct gap of 3.81 eV.", "Some polarisation reaches 1 per μm at 4.56 eV, and at 4.84 eV all of them do, a spread of 0.28 eV. The first polarisation lies at 49° from b and the last at 44° from b, 17° apart. In between, the strongest absorption falls back to 0.77 per μm, at 4.69 eV.", "Up to 11 eV, the mean ε₂, smoothed, has peaks of 0.34 at 5.1 eV, 2.2 at 6.9 eV, 2.6 at 8.3 eV and 2.7 at 10.2 eV.", "The remaining notes are on the crystal's structure and ground state.", "The crystal's relaxation began in space group C2/m with 10 atoms in the primitive cell, and didn't keep that symmetry.", "The lowest calculated mixture of competing phases rests on the fitted energy of Fe, with which that metal's compounds are usually off by 0.1 eV for each of its atoms, and seldom by over 0.3. Alloys and other metal-rich compounds of Fe are left out in r²SCAN+U, and one of them might lower the mixture."]}, "run_times": {"this_property": ["HSE06 single point with band energies (20 atoms, 36 k-points, bands at 6 k-points, spin-polarised): 56 s on 16 vCPUs (AMD EPYC).", "PBEsol+U single point, 2 runs (20 atoms, 18 k-points, spin-polarised): 12 to 15 s each on 4 vCPUs (AMD EPYC).", "PBEsol+U search for the lowest filling of the orbitals (20 atoms, 18 k-points, spin-polarised, light settings): 69 s on 4 vCPUs (AMD EPYC).", "HSE06 single point with band energies (20 atoms, 36 k-points, bands at 6 k-points, spin-polarised): 4.9 min on 16 vCPUs (AMD EPYC).", "r²SCAN+U single point with independent-particle optics, 2 runs (20 atoms, 240 k-points, spin-polarised): 1.9 min (1 k-point for the optics, 39 empty bands) and 30 min (58 empty bands) on 16 vCPUs (AMD EPYC).", "Together these used 10 vCPU-hours."]}}